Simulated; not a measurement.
{"formula": "HfSnTe4", "space_group": "Cmc2_1", "property": "infrared spectrum", "method": {"name": "r²SCAN+rVV10, from the harmonic vibrations at Γ and the Born charges, with the response to a field in r²SCAN", "program": "dft", "known_error": "In our tests of r²SCAN on 200 measured infrared and Raman lines of 41 crystals, half of the frequencies were within 1.6% and nine in ten within 7%, soft ones worst, but no intensity was compared with a measurement."}, "notes": ["By symmetry, the optical modes are 6A2, seen in Raman spectra alone; and 11A1 + 5B1 + 11B2, seen in both Raman and infrared spectra.", "Only a few kinds of bond are examined in naming a mode's motion, so it may also stretch others.", "The lines are at their harmonic, transverse frequencies. Stability away from Γ wasn't calculated. Intensities are areas, averaged over directions and for a mole of the formula as it's written. A relative one has the largest as 100, and is null where symmetry forbids the line. Brackets give the direction of the field that is absorbed. Only the main shares of the kinetic energy are given.", "The remaining notes are on the crystal's structure and ground state.", "The ground state's two gaps alone don't show whether spin–orbit coupling has inverted the bands."], "caution": "Some of these results are doubtful; see the notes after them.", "structure": {"cell": {"a": 4.059, "b": 16.396, "c": 11.436}, "sites": [["Hf", "4a", 0, 0.1497, 0], ["Sn", "4a", 0, 0.2758, 0.1882], ["Te", "4a", 0, 0.1096, 0.7384], ["Te", "4a", 0, 0.2274, 0.4307], ["Te", "4a", 0, 0.3991, 0.6821], ["Te", "4a", 0, 0.4816, 0.4741]], "relaxed_in": "r²SCAN+rVV10", "starting_structure": "a calculated one from the Alexandria database"}, "values": {"infrared_active_lines": 27, "strongest_line_cm-1": 155, "its_intensity_km_per_mol": 147, "total_intensity_km_per_mol": 628, "highest_polar_longitudinal_frequency_cm-1": 207, "lines": [{"frequency_cm-1": 30, "symmetry": "A1 (∥ c)", "relative_intensity": 1, "raman_active": true, "kinetic_energy": "Te 68%, Sn 23%"}, {"frequency_cm-1": 38, "symmetry": "A2", "relative_intensity": null, "raman_active": true, "kinetic_energy": "Te 70%, Hf 29%"}, {"frequency_cm-1": 44, "symmetry": "A2", "relative_intensity": null, "raman_active": true, "kinetic_energy": "Te 75%, Sn 25%"}, {"frequency_cm-1": 51, "symmetry": "A1 (∥ c)", "relative_intensity": 4, "raman_active": true, "kinetic_energy": "Te 68%, Hf 21%"}, {"frequency_cm-1": 52, "symmetry": "B2 (∥ b)", "relative_intensity": 2, "raman_active": true, "kinetic_energy": "Te 86%"}, {"frequency_cm-1": 54, "symmetry": "B1 (∥ a)", "relative_intensity": 8, "raman_active": true, "kinetic_energy": "Te 96%"}, {"frequency_cm-1": 65, "symmetry": "A2", "relative_intensity": null, "raman_active": true, "kinetic_energy": "Te 71%, Sn 28%"}, {"frequency_cm-1": 69, "symmetry": "B1 (∥ a)", "relative_intensity": 4, "raman_active": true, "kinetic_energy": "Te 56%, Sn 35%"}, {"frequency_cm-1": 71, "symmetry": "B2 (∥ b)", "relative_intensity": 0, "raman_active": true, "kinetic_energy": "Te 76%, Hf 17%"}, {"frequency_cm-1": 75, "symmetry": "B2 (∥ b)", "relative_intensity": 0, "raman_active": true, "kinetic_energy": "Te 61%, Sn 27%"}, {"frequency_cm-1": 82, "symmetry": "A1 (∥ c)", "relative_intensity": 0, "raman_active": true, "kinetic_energy": "Te 70%, Sn 25%"}, {"frequency_cm-1": 85, "symmetry": "A1 (∥ c)", "relative_intensity": 0, "raman_active": true, "kinetic_energy": "Te 86%"}, {"frequency_cm-1": 86, "symmetry": "A2", "relative_intensity": null, "raman_active": true, "kinetic_energy": "Te 99%"}, {"frequency_cm-1": 87, "symmetry": "B1 (∥ a)", "relative_intensity": 11, "raman_active": true, "kinetic_energy": "Te 99%"}, {"frequency_cm-1": 92, "symmetry": "A1 (∥ c)", "relative_intensity": 3, "raman_active": true, "kinetic_energy": "Te 82%, Sn 16%"}, {"frequency_cm-1": 93, "symmetry": "B2 (∥ b)", "relative_intensity": 3, "raman_active": true, "kinetic_energy": "Te 86%"}, {"frequency_cm-1": 100, "symmetry": "B2 (∥ b)", "relative_intensity": 0, "raman_active": true, "kinetic_energy": "Te 64%, Sn 34%"}, {"frequency_cm-1": 113, "symmetry": "B2 (∥ b)", "relative_intensity": 0, "raman_active": true, "kinetic_energy": "Te 92%"}, {"frequency_cm-1": 115, "symmetry": "A1 (∥ c)", "relative_intensity": 3, "raman_active": true, "kinetic_energy": "Te 95%"}, {"frequency_cm-1": 121, "symmetry": "B1 (∥ a)", "relative_intensity": 90, "raman_active": true, "kinetic_energy": "Hf 68%, Te 32%"}, {"frequency_cm-1": 121, "symmetry": "A2", "relative_intensity": null, "raman_active": true, "kinetic_energy": "Hf 69%, Te 30%"}, {"frequency_cm-1": 136, "symmetry": "A1 (∥ c)", "relative_intensity": 68, "raman_active": true, "kinetic_energy": "Hf 54%, Te 45%"}, {"frequency_cm-1": 142, "symmetry": "B2 (∥ b)", "relative_intensity": 0, "raman_active": true, "kinetic_energy": "Hf 48%, Te 45%"}, {"frequency_cm-1": 145, "symmetry": "B2 (∥ b)", "relative_intensity": 4, "raman_active": true, "kinetic_energy": "Te 59%, Hf 36%"}, {"frequency_cm-1": 147, "symmetry": "A1 (∥ c)", "relative_intensity": 51, "raman_active": true, "kinetic_energy": "Te 53%, Sn 35%", "motion": "stretches Sn–Te"}, {"frequency_cm-1": 148, "symmetry": "A1 (∥ c)", "relative_intensity": 22, "raman_active": true, "kinetic_energy": "Hf 45%, Te 44%"}, {"frequency_cm-1": 155, "symmetry": "B1 (∥ a)", "relative_intensity": 100, "raman_active": true, "kinetic_energy": "Te 54%, Sn 45%", "motion": "stretches Sn–Te"}, {"frequency_cm-1": 155, "symmetry": "A2", "relative_intensity": null, "raman_active": true, "kinetic_energy": "Te 54%, Sn 46%", "motion": "stretches Sn–Te"}, {"frequency_cm-1": 165, "symmetry": "B2 (∥ b)", "relative_intensity": 8, "raman_active": true, "kinetic_energy": "Te 42%, Sn 32%, Hf 27%", "motion": "stretches Sn–Te"}, {"frequency_cm-1": 194, "symmetry": "B2 (∥ b)", "relative_intensity": 15, "raman_active": true, "kinetic_energy": "Sn 60%, Te 33%", "motion": "stretches Sn–Te"}, {"frequency_cm-1": 195, "symmetry": "A1 (∥ c)", "relative_intensity": 4, "raman_active": true, "kinetic_energy": "Sn 53%, Te 39%", "motion": "stretches Sn–Te"}, {"frequency_cm-1": 205, "symmetry": "A1 (∥ c)", "relative_intensity": 22, "raman_active": true, "kinetic_energy": "Te 86%", "motion": "stretches Te–Te"}, {"frequency_cm-1": 207, "symmetry": "B2 (∥ b)", "relative_intensity": 2, "raman_active": true, "kinetic_energy": "Te 94%", "motion": "stretches Te–Te"}]}, "ground_state": {"method": "r²SCAN+rVV10", "program": "dft", "energy_above_hull_meV_per_atom": 22, "magnetic_order": "none"}, "notes_on_the_results": {"notes": ["The second strongest line, at 121 cm⁻¹, is 90% as strong as the strongest, so a small error could make them change places.", "The Born charges, as means over directions and each element's atoms, are 2.53 for Hf, 2.76 for Sn and −1.32 for Te. A line's dipole needn't follow from the mean Born charges, since their principal values run from 0.89 to 4.26 for Hf, from 1.54 to 3.39 for Sn and from −3.55 to 0.94 for Te.", "Spin–orbit coupling may invert the bands, and these values, which leave it out, could then be far off.", "The remaining notes are on the crystal's structure and ground state.", "In r²SCAN+rVV10, a gap as narrow as this crystal's is often half the real one, or less."]}, "run_times": {"this_property": ["r²SCAN+rVV10 finite-difference Γ-point phonons with their ground state (12 atoms, 120 k-points): 5.6 min on 16 vCPUs (Intel Xeon).", "r²SCAN DFPT permittivity and Born charges with their ground state (12 atoms, 120 k-points, further k-points of its own for the field's response): 2.6 min on 16 vCPUs (Intel Xeon).", "Together these used 2.2 vCPU-hours."]}}